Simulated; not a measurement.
{"formula": "RbBaAsSe4", "space_group": "P2_1/m", "property": "relaxed structure and formation energy", "method": {"name": "r²SCAN+rVV10", "program": "dft"}, "notes": ["A learned potential took the relaxation's first steps, and DFT finished it. No distortion of lower symmetry was looked for, except any that an order of spins or orbitals brings, so the crystal may be unstable against one.", "The hull is built from a list of measured and predicted phases of these elements, in the same method. Most of those were relaxed by a learned potential and then loosely by DFT, which in a few left the potential's cell as it was.", "A label such as Se1 counts that element's sites, in the structure's order.", "The formation energy is relative to bcc Rb, bcc Ba, grey As and trigonal Se.", "Our list of phases has no other structure of this formula, so none was compared.", "The gap in r²SCAN+rVV10 is typically 20 to 30% too narrow, by our tests."], "values": {"formation_energy_eV_per_atom": -1.142, "energy_above_hull_meV_per_atom": 0, "cohesive_energy_eV_per_atom": 3.56, "band_gap_eV": 1.17, "gap_is_direct": true, "least_direct_gap_eV": 1.17, "density_g_per_cm3": 4.49, "volume_Å3_per_atom": 32.43, "magnetic_order": "none", "dimensions_of_bonding": 3, "is_polar": false, "nearest_neighbours_Å": {"As–Se": 2.3, "Ba–Se": 3.25, "Rb–Se": 3.5}, "neighbours": {"Rb": "8 Se at 3.50 to 3.68 Å", "Ba": "9 Se at 3.25 to 3.75 Å", "As": "4 Se (1 at 2.30, 2 at 2.31 and 1 at 2.35 Å) [AsSe₄ tetrahedron, angles 106 to 113°]", "Se1": "1 As at 2.35 Å, 4 Ba (1 at 3.38, 2 at 3.68 and 1 at 3.75 Å) and 1 Rb at 3.68 Å", "Se2": "1 As at 2.30 Å, 1 Ba at 3.25 Å and 3 Rb (1 at 3.50 and 2 at 3.67 Å)", "Se3": "1 As at 2.31 Å, 2 Ba at 3.34 and 3.44 Å and 2 Rb at 3.52 and 3.57 Å"}, "shortest_distances_of_other_pairs_Å": {"Ba–As": 3.7, "Rb–As": 4.04}, "lowest_mixture_of_other_formulas": [{"formula": "Ba2As2Se5", "space_group": "P2_1", "share_of_atoms": 0.429, "formation_energy_eV_per_atom": -1.222, "structure_is_from": "the Materials Project"}, {"formula": "Rb3AsSe4", "space_group": "Pnma", "share_of_atoms": 0.381, "formation_energy_eV_per_atom": -0.989, "structure_is_from": "the Materials Project"}, {"formula": "BaSe3", "space_group": "P-42_1m", "share_of_atoms": 0.191, "formation_energy_eV_per_atom": -1.266, "structure_is_from": "the Materials Project"}], "energy_above_that_mixture_meV_per_atom": -1}, "structure": {"cell": {"a": 6.973, "b": 7.145, "c": 9.614, "beta": 108.6}, "sites": [["Rb", "2e", 0.1997, 0.25, 0.4186], ["Ba", "2e", 0.2822, 0.25, 0.9608], ["As", "2e", 0.6848, 0.25, 0.7867], ["Se", "2e", 0.8448, 0.25, 0.0418], ["Se", "2e", 0.9076, 0.25, 0.6545], ["Se", "4f", 0.4763, 0.5094, 0.7361]], "relaxed_in": "r²SCAN+rVV10", "before_relaxation": {"source": "a calculated one from the Alexandria database", "space_group": "P2_1/m", "cell": {"a": 7.35, "b": 7.237, "c": 9.87, "beta": 106.64}, "sites": [["Rb", "2e", 0.2417, 0.25, 0.4394], ["Ba", "2e", 0.266, 0.25, 0.9528], ["As", "2e", 0.6964, 0.25, 0.8025], ["Se", "2e", 0.8567, 0.25, 0.0467], ["Se", "2e", 0.9009, 0.25, 0.6594], ["Se", "4f", 0.4941, 0.5081, 0.7579]]}}, "notes_on_the_results": {"notes": ["Through its 9 Se, Ba shares faces with 2 Ba and 1 As, edges with 2 Ba and 3 As, and corners with 4 Ba. Through its 4 Se, As shares a face with 1 Ba, and edges with 3 Ba. That count leaves out Rb.", "No moments survive from a start with parallel spins.", "The band gap is direct, at the zone-boundary point k = (0.5, 0, 0). Here k is in the reciprocal axes of the conventional cell."], "on_the_method": {"known_error": "On compounds with a large volume per atom in our tests, it missed measured formation enthalpies by 0.06 eV per atom and volumes by 1.7% on average. Its competing phases and elements may have used any of our builds. Put on one zero, their energies agreed within 0.13 meV per atom in nine of ten, but about one magnetic run in fifty ended in another state."}}, "run_times": {"relaxation_and_ground_state": ["The learned potential PET-MAD, first guess at the structure, which DFT may not use (14 atoms): 16 s on 4 vCPUs (AMD EPYC).", "r²SCAN+rVV10 single point (14 atoms, 24 k-points, spin-polarised): 22 s on 4 vCPUs (AMD EPYC).", "r²SCAN+rVV10 single point (14 atoms, 90 k-points): 14 s on 16 vCPUs (Intel Xeon).", "r²SCAN+rVV10 relaxation (14 atoms, 24 k-points, 7 steps): 19 s on 16 vCPUs (Intel Xeon).", "r²SCAN+rVV10 single point with band energies, 2 runs (14 atoms, 24 k-points): 15 s (bands at 17 k-points) and 20 s (bands at 76 k-points) on 16 vCPUs (Intel Xeon).", "Together these used 21 vCPU-minutes."]}}